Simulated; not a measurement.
{"series": "Ions by the loss of OH from TiF₃₋ₙ(OH)ₙ, in the gas", "what_changes": "the number of F ligands that OH replaces, n", "about": "These values are gathered from the members' own records, and the series may have further members that aren't given here. A pair of members is compared in the methods that have both. The methods disagree on it if two put it in opposite orders, each by more than any stated margin, and it's otherwise too close to tell if one is within that margin. Signs are counted likewise. A percentage is null where the mean size is within the margin. Agreement between methods doesn't show that they're right.", "quantities": [{"quantity": "the threshold at 0 K of dissociative attachment, with the electron on what is lost, in eV", "methods_and_checks": ["A threshold is the least energy that an electron has to bring for the parts at rest, with no barrier or resonance calculated, and a negative one means that the step gives out energy. Single points in PySCF, in a triple-zeta basis with diffuse functions (quadruple zeta for CCSD(T)), on ωB97X-D3(BJ) structures, with a shared spin–orbit shift and, unless the value is vertical, zero-point energy. A member may never have been made. Each ion has the lowest form that any start reached. Other isomers weren't searched for, and may lie lower. Thresholds of attachment aren't checked against measurements."], "members": [{"member": "e⁻ + TiF2(OH) → TiF2 + OH⁻", "ωB97M-V": 3.42, "PBE0-D3(BJ)": 3.47, "r²SCAN-D4": 3.58, "B2GP-PLYP-D3(BJ)": 3.44, "CCSD(T)": 3.58}, {"member": "e⁻ + TiF(OH)2 → TiF(OH) + OH⁻", "ωB97M-V": 3.4, "PBE0-D3(BJ)": 3.44, "r²SCAN-D4": 3.54, "B2GP-PLYP-D3(BJ)": 3.39, "CCSD(T)": 3.53}, {"member": "e⁻ + Ti(OH)3 → Ti(OH)2 + OH⁻", "ωB97M-V": 3.35, "PBE0-D3(BJ)": 3.38, "r²SCAN-D4": 3.5, "B2GP-PLYP-D3(BJ)": 3.32, "CCSD(T)": 3.45}], "agreement": {"margin": 0.05, "all methods": {"on_each_member's_sign": {"agree": 3, "disagree": 0}, "on_each_pair's_order": {"agree": 1, "disagree": 0, "too_close_to_tell": 2}}, "PBE0-D3(BJ) against ωB97M-V": {"on_each_member's_sign": {"agree": 3, "disagree": 0}, "on_each_pair's_order": {"agree": 1, "disagree": 0, "too_close_to_tell": 2}, "mean_difference": 0.04, "mean_absolute_difference_as_percent_of_the_mean_size": 1.2, "mean_absolute_difference_in_changes_between_members_as_percent_of_their_mean_size": null}, "r²SCAN-D4 against ωB97M-V": {"on_each_member's_sign": {"agree": 3, "disagree": 0}, "on_each_pair's_order": {"agree": 1, "disagree": 0, "too_close_to_tell": 2}, "mean_difference": 0.15, "mean_absolute_difference_as_percent_of_the_mean_size": 4.4, "mean_absolute_difference_in_changes_between_members_as_percent_of_their_mean_size": null}, "B2GP-PLYP-D3(BJ) against ωB97M-V": {"on_each_member's_sign": {"agree": 3, "disagree": 0}, "on_each_pair's_order": {"agree": 1, "disagree": 0, "too_close_to_tell": 2}, "mean_difference": -0.00667, "mean_absolute_difference_as_percent_of_the_mean_size": 0.6, "mean_absolute_difference_in_changes_between_members_as_percent_of_their_mean_size": null}, "CCSD(T) against ωB97M-V": {"on_each_member's_sign": {"agree": 3, "disagree": 0}, "on_each_pair's_order": {"agree": 1, "disagree": 0, "too_close_to_tell": 2}, "mean_difference": 0.13, "mean_absolute_difference_as_percent_of_the_mean_size": 3.8, "mean_absolute_difference_in_changes_between_members_as_percent_of_their_mean_size": null}}}, {"quantity": "the threshold at 0 K of dissociative ionisation, in eV", "methods_and_checks": ["A threshold is the least energy that an electron has to bring for the parts at rest, with no barrier or resonance calculated, and a negative one means that the step gives out energy. Single points in PySCF, in a triple-zeta basis with diffuse functions (quadruple zeta for CCSD(T)), on ωB97X-D3(BJ) structures, with a shared spin–orbit shift and, unless the value is vertical, zero-point energy. A member may never have been made. Each ion has the lowest form that any start reached. Other isomers weren't searched for, and may lie lower. The check that follows covers only the members that are marked as within it. On 16 measured thresholds of dissociative ionisation (of halomethanes, three hydrides and three carbonyls), ωB97M-V is off by a mean of 0.25 eV (2.1%), which passes the limit of 3% that was set beforehand, as do its trends."], "members": [{"member": "e⁻ + TiF2(OH) → TiF2⁺ + OH + 2 e⁻", "ωB97M-V": 12.97, "PBE0-D3(BJ)": 12.94, "r²SCAN-D4": 13.06, "B2GP-PLYP-D3(BJ)": 13.07, "CCSD(T)": 13.23}, {"member": "e⁻ + TiF(OH)2 → TiF(OH)⁺ + OH + 2 e⁻", "ωB97M-V": 12.36, "PBE0-D3(BJ)": 12.31, "r²SCAN-D4": 12.45, "B2GP-PLYP-D3(BJ)": 12.44, "CCSD(T)": 12.62}], "agreement": {"margin": 0.05, "all methods": {"on_each_member's_sign": {"agree": 2, "disagree": 0}, "on_each_pair's_order": {"agree": 1, "disagree": 0}}, "PBE0-D3(BJ) against ωB97M-V": {"on_each_member's_sign": {"agree": 2, "disagree": 0}, "on_each_pair's_order": {"agree": 1, "disagree": 0}, "mean_difference": -0.04, "mean_absolute_difference_as_percent_of_the_mean_size": 0.3, "mean_absolute_difference_in_changes_between_members_as_percent_of_their_mean_size": 3.3}, "r²SCAN-D4 against ωB97M-V": {"on_each_member's_sign": {"agree": 2, "disagree": 0}, "on_each_pair's_order": {"agree": 1, "disagree": 0}, "mean_difference": 0.09, "mean_absolute_difference_as_percent_of_the_mean_size": 0.7, "mean_absolute_difference_in_changes_between_members_as_percent_of_their_mean_size": 0.0}, "B2GP-PLYP-D3(BJ) against ωB97M-V": {"on_each_member's_sign": {"agree": 2, "disagree": 0}, "on_each_pair's_order": {"agree": 1, "disagree": 0}, "mean_difference": 0.09, "mean_absolute_difference_as_percent_of_the_mean_size": 0.7, "mean_absolute_difference_in_changes_between_members_as_percent_of_their_mean_size": 3.3}, "CCSD(T) against ωB97M-V": {"on_each_member's_sign": {"agree": 2, "disagree": 0}, "on_each_pair's_order": {"agree": 1, "disagree": 0}, "mean_difference": 0.26, "mean_absolute_difference_as_percent_of_the_mean_size": 2.1, "mean_absolute_difference_in_changes_between_members_as_percent_of_their_mean_size": 0.0}}}, {"quantity": "the threshold at 0 K of dissociative attachment, with the electron on what remains, in eV", "methods_and_checks": ["A threshold is the least energy that an electron has to bring for the parts at rest, with no barrier or resonance calculated, and a negative one means that the step gives out energy. Single points in PySCF, in a triple-zeta basis with diffuse functions (quadruple zeta for CCSD(T)), on ωB97X-D3(BJ) structures, with a shared spin–orbit shift and, unless the value is vertical, zero-point energy. A member may never have been made. Each ion has the lowest form that any start reached. Other isomers weren't searched for, and may lie lower. Thresholds of attachment aren't checked against measurements."], "members": [{"member": "e⁻ + TiF2(OH) → TiF2⁻ + OH", "ωB97M-V": 4.06, "PBE0-D3(BJ)": 4.21, "r²SCAN-D4": 4.36, "B2GP-PLYP-D3(BJ)": 4.19, "CCSD(T)": 4.25}, {"member": "e⁻ + TiF(OH)2 → TiF(OH)⁻ + OH", "note": "In the reference determinant of B2GP-PLYP-D3(BJ), TiF(OH)⁻ is a mixture of spins (⟨S²⟩ is 1.01, against 0.75 for a pure doublet), which makes B2GP-PLYP-D3(BJ) less sure.", "ωB97M-V": 4.34, "PBE0-D3(BJ)": 4.46, "r²SCAN-D4": 4.63, "B2GP-PLYP-D3(BJ)": 4.51, "CCSD(T)": 4.52}], "agreement": {"margin": 0.05, "all methods": {"on_each_member's_sign": {"agree": 2, "disagree": 0}, "on_each_pair's_order": {"agree": 1, "disagree": 0}}, "PBE0-D3(BJ) against ωB97M-V": {"on_each_member's_sign": {"agree": 2, "disagree": 0}, "on_each_pair's_order": {"agree": 1, "disagree": 0}, "mean_difference": 0.135, "mean_absolute_difference_as_percent_of_the_mean_size": 3.2, "mean_absolute_difference_in_changes_between_members_as_percent_of_their_mean_size": 10.7}, "r²SCAN-D4 against ωB97M-V": {"on_each_member's_sign": {"agree": 2, "disagree": 0}, "on_each_pair's_order": {"agree": 1, "disagree": 0}, "mean_difference": 0.295, "mean_absolute_difference_as_percent_of_the_mean_size": 7.0, "mean_absolute_difference_in_changes_between_members_as_percent_of_their_mean_size": 3.6}, "B2GP-PLYP-D3(BJ) against ωB97M-V": {"on_each_member's_sign": {"agree": 2, "disagree": 0}, "on_each_pair's_order": {"agree": 1, "disagree": 0}, "mean_difference": 0.15, "mean_absolute_difference_as_percent_of_the_mean_size": 3.6, "mean_absolute_difference_in_changes_between_members_as_percent_of_their_mean_size": 14.3}, "CCSD(T) against ωB97M-V": {"on_each_member's_sign": {"agree": 2, "disagree": 0}, "on_each_pair's_order": {"agree": 1, "disagree": 0}, "mean_difference": 0.185, "mean_absolute_difference_as_percent_of_the_mean_size": 4.4, "mean_absolute_difference_in_changes_between_members_as_percent_of_their_mean_size": 3.6}}}]}